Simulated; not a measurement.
{"formula": "Nb6Mo5Co", "space_group": "Immm", "property": "plasma frequency and Fermi velocity", "method": {"name": "r²SCAN", "program": "The DFT code and BoltzTraP2 26.3.1", "known_error": "In our tests on 28 metals, its plasma frequencies missed the measured ones by 13% in the median and were mostly too high, most of all in the magnets Fe and FeSn, at 1.7 and 2.6 times the measured."}, "notes": ["BoltzTraP2 interpolated the bands from 10784 irreducible k-points. The sums over the Fermi surface are at 300 K, without spin–orbit coupling, averaged over magnetic domains. The plasma frequency is Drude's, unscreened. All electrons are taken to have one mean free path λ, which isn't calculated. Correlations that make electrons heavier are left out.", "These are the figures of the magnetic order that is given, and can change much with that order.", "The remaining notes are on the crystal's structure and ground state.", "r²SCAN puts the magnetic metals Cr, Fe and Co too low in energy beside many of their compounds, so one that has been made can seem unstable, most of all where that element is among its competing phases.", "r²SCAN can give a metal moments that are too large, or that the real one lacks, and can choose the wrong order."], "values": {"plasma_frequency_eV": 4.48, "rms_fermi_velocity_1e5_m_per_s": 4.49, "resistivity_times_mean_free_path_1e-16_ohm_m2": 12.3, "lowest_plasma_frequency_eV": 3.81, "highest_plasma_frequency_eV": 4.99, "resistivity_times_mean_free_path_along_best_axis_1e-16_ohm_m2": 10.2, "resistivity_times_mean_free_path_along_worst_axis_1e-16_ohm_m2": 15.5}, "structure": {"cell": {"a": 4.515, "b": 6.394, "c": 13.597}, "sites": [["Nb", "4g", 0, 0.2502, 0], ["Nb", "8l", 0, 0.2498, 0.3341], ["Mo", "2b", 0, 0.5, 0.5], ["Mo", "4i", 0, 0, 0.1671], ["Mo", "4j", 0.5, 0, 0.3365], ["Co", "2c", 0.5, 0.5, 0]], "relaxed_in": "r²SCAN", "starting_structure": "a calculated one from the Alexandria database"}, "ground_state": {"method": "r²SCAN", "program": "dft", "energy_above_hull_meV_per_atom": 28, "magnetic_order": "antiferromagnetic"}, "notes_on_the_results": {"notes": ["The plasma frequency is 4.99 eV along b, 4.57 along c and 3.81 along a, with a root mean square of 4.48. On their own k-mesh, these sums have 0.62 states per eV and atom at the Fermi level.", "The resistivity times λ is 10.2 × 10⁻¹⁶ Ω m² along b, 12.3 along c and 15.5 along a, with a harmonic mean of 12.3."]}, "run_times": {"this_property": ["r²SCAN single point with band energies, 69 runs (24 atoms, 240 k-points, spin-polarised): from 87 s (bands at 58 k-points) to 7.0 min (bands at 160 k-points) on 16 vCPUs, summing to 2.9 h.", "BoltzTraP2, band interpolation and Boltzmann transport, 4 runs (24 atoms, 32 bands): from 5 s (58 irreducible k-points) to 13 s (1,171 irreducible k-points) on 4 vCPUs (AMD EPYC), summing to 32 s.", "BoltzTraP2, band interpolation and Boltzmann transport, 2 runs (24 atoms, 32 bands): 50 s (3,818 irreducible k-points) and 6.3 min (10,784 irreducible k-points) on 32 vCPUs (AMD EPYC).", "Together these used 50 vCPU-hours."]}}